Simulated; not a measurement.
{"formula": "Ba2B6O9(OH)4", "space_group": "P2_1", "property": "an insulator's quasiparticle gap, as photoemission measures it", "method": {"name": "a repeat of G₀W₀, starting from the crystal as relaxed in r²SCAN", "program": "VASP 6.6.1", "settings": {"start": "r²SCAN"}, "as_run": ["G₀W₀ was repeated only on a coarser k-mesh and with the smaller bases, with no estimate of the repeat's own error. The corrections for finer meshes and for the largest basis are our DFT code's in both results, and are unchecked."], "by_quantity": ["band gap, least direct gap: G₀W₀ from r²SCAN"], "the_first_calculation_in_general": "One step of many-body perturbation theory corrects a starting functional's band edges for screened exchange and correlation. Excitons, phonons and spin–orbit coupling, which usually lower absorption edges, are left out. Started from r²SCAN it averaged 0.1 eV above 24 simple solids' measured gaps, and started from HSE06 0.3, scattering by 0.2. From r²SCAN, shallow filled d levels left gaps too narrow, by 1.4 eV in CuCl and 0.5 in ZnO, probably partly because our basis is incomplete. Our DFT code calculates the quasiparticle levels. Our own scripts extrapolate them in plane waves and k-points, interpolate the corrections onto the crystal's denser bands, and for heavy atoms may estimate spin–orbit coupling from its effect in r²SCAN."}, "notes": ["VASP repeated G₀W₀ from r²SCAN on the ground state's structure, with its own PAW files, on 2 k-points. VASP also repeated the runs that extrapolate the basis, up to a cutoff of 165 eV in the screening, on a coarse mesh. The corrections for finer meshes and higher cutoffs are our DFT code's."], "caution": "Some of these results are doubtful; see the notes after them.", "values": {"band_gap_by_G₀W₀_from_r²SCAN_in_eV": 8.66, "least_direct_gap_by_G₀W₀_from_r²SCAN_in_eV": 8.66, "excess_of_the_least_direct_gap_over_the_band_gap_by_G₀W₀_from_r²SCAN_in_eV": 0}, "structure": {"cell": {"a": 6.837, "b": 8.721, "c": 8.474, "beta": 100.68}, "sites": [["Ba", "2a", 0.1952, 0, 0.2822], ["Ba", "2a", 0.2458, 0.1397, 0.7638], ["H", "2a", 0.184, 0.8017, 0.6051], ["H", "2a", 0.3228, 0.5477, 0.7381], ["H", "2a", 0.3789, 0.8387, 0.0062], ["H", "2a", 0.4416, 0.2692, 0.2095], ["B", "2a", 0.0721, 0.3544, 0.0574], ["B", "2a", 0.0955, 0.3638, 0.3667], ["B", "2a", 0.1403, 0.6344, 0.0527], ["B", "2a", 0.355, 0.5699, 0.4089], ["B", "2a", 0.367, 0.463, 0.9636], ["B", "2a", 0.4577, 0.2935, 0.4526], ["O", "2a", 0.0083, 0.5158, 0.0344], ["O", "2a", 0.0375, 0.2944, 0.2075], ["O", "2a", 0.063, 0.7747, 0.0794], ["O", "2a", 0.0823, 0.8736, 0.5573], ["O", "2a", 0.162, 0.5273, 0.3614], ["O", "2a", 0.2507, 0.2705, 0.4657], ["O", "2a", 0.2669, 0.465, 0.7924], ["O", "2a", 0.2802, 0.337, 0.039], ["O", "2a", 0.3351, 0.6137, 0.0411], ["O", "2a", 0.4087, 0.7232, 0.4078], ["O", "2a", 0.4171, 0.9459, 0.0173], ["O", "2a", 0.4879, 0.721, 0.6908], ["O", "2a", 0.4973, 0.962, 0.5481]], "relaxed_in": "r²SCAN", "starting_structure": "a measured one from the Crystallography Open Database"}, "notes_on_the_results": {"notes": ["Band gap by G₀W₀: 8.66 eV with VASP's runs in place of those of our DFT code, against 8.69 from our DFT code alone.", "G₀W₀ was repeated only on a coarser k-mesh and with the smaller bases, with no estimate of the repeat's own error. The corrections for finer meshes and for the largest basis are our DFT code's in both results, and are unchecked."]}, "run_times": {"this_calculation": ["VASP, G₀W₀@r²SCAN quasiparticle energies with their ground state, 2 runs (50 atoms, 2 k-points): 21 min (1,248 bands, 100 eV screening cutoff) and 26 min (1,328 bands, 105 eV screening cutoff) on 16 vCPUs.", "VASP, G₀W₀@r²SCAN quasiparticle energies with their ground state (50 atoms, 2 k-points, 2,520 bands, 165 eV screening cutoff): 45 min on 60 vCPUs (Intel Xeon).", "Together these used 57 vCPU-hours."]}}